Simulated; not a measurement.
{"formula": "YCr(BO3)2", "space_group": "R-3", "property": "magnetic ordering temperature, exchange couplings and magnons", "method": {"name": "r²SCAN+U (U = 1 eV on Cr) fit to collinear orders' energies, with a classical Monte Carlo", "program": "The DFT code and UppASD 6.0.2", "known_error": "On oxides and fluorides with a U it was mostly too low, and came within a quarter of the measured ordering temperature for 7 of 9 in our first test but only 1 of 11 in a second, where it gave 0.1 to 2 times the measured one, and it was far too high for a ferromagnetic iodide."}, "notes": ["These values belong to the calculated collinear order, which may well not be the real one, and another order would have others.", "The couplings are from the energies of collinear orders, with the relaxed crystal held. 18 runs were made, in cells of up to 40 atoms. The k-meshes have 24 to 50 points.", "The model leaves out anisotropy, which can hold a collinear order against a small gain.", "The Curie–Weiss temperature is much rougher than an ordering temperature, and can have the wrong sign where couplings compete.", "A coupling's neighbours are the number of such pairs that an atom of its first site has, on average.", "With the same couplings, quantum spins S would have mean-field and Curie–Weiss temperatures (S + 1)/S times as large as these classical ones.", "With a U the couplings and magnons may still be too strong. Classical spins order too low, which can hide that in the temperature.", "The remaining notes are on the crystal's structure and ground state.", "In our tests on oxides, the gap in r²SCAN with a U missed measured ones by 0.5 eV on average, and was about as often too wide as too narrow.", "r²SCAN+U can choose the wrong magnetic order, or give one to a crystal that really has none."], "caution": "Some of these results are doubtful; see the notes after them.", "structure": {"cell": {"a": 4.768, "c": 15.529}, "sites": [["Y", "3a", 0, 0, 0], ["Cr", "3b", 0, 0, 0.5], ["B", "6c", 0, 0, 0.2396], ["O", "18f", 0.03, 0.3022, 0.2428]], "relaxed_in": "r²SCAN+U (U = 1 eV on Cr)", "starting_structure": "a calculated one from the Materials Project"}, "values": {"curie_temperature_K": null, "mean_field_temperature_K": null, "curie_weiss_temperature_K": 11, "model_keeps_the_order": false, "magnon_bandwidth_meV": null, "mean_spins_with_what_they_induce_μB": {"Cr": 3.0}, "chief_couplings": [{"pair": "Cr–Cr", "distance_Å": 4.77, "neighbours": 6, "J_meV": 0.53}, {"pair": "Cr–Cr", "distance_Å": 5.86, "neighbours": 6, "J_meV": -0.02}, {"pair": "Cr–Cr", "distance_Å": 7.56, "neighbours": 6, "J_meV": -0.02}, {"pair": "Cr–Cr", "distance_Å": 8.26, "neighbours": 6, "J_meV": 0.0}, {"pair": "Cr–Cr", "distance_Å": 8.94, "neighbours": 6, "J_meV": 0.0}]}, "ground_state": {"method": "r²SCAN+U", "program": "dft", "energy_above_hull_meV_per_atom": 14, "magnetic_order": "ferromagnetic", "kind_of_order_is_decided_in_this_method": false}, "notes_on_the_results": {"notes": ["They are fitted to E = −Σ J e·e over pairs of unit vectors, so a positive J favours parallel spins. There are 6 couplings, out to 8.9 Å, which take in those of longer bonds. Of the couplings, 1 is too small to tell from none, and taken as none. The fit misses the energies by 0.00 meV per spin, where those energies span 2.3 meV per spin. One of the orders lies 0.24 meV per spin below the calculated order.", "All of one atom's couplings add up to: Cr +2.94 meV.", "Cooled in UppASD, the model ends in another collinear order, 0.25 meV per spin below this order. That gain is 14.3% of the cooled state's energy. In that state the Cr–Cr pairs at 5.86 Å that are parallel in this order have a mean cosine of −1.00, and the Cr–Cr pairs at 7.56 Å that are parallel in this order have a mean cosine of −1.00.", "In a classical Monte Carlo (UppASD) the cooled state orders at 9.1 K, against 13 K in mean field. Since that state isn't the collinear order that was calculated, neither of its temperatures is given as a value.", "The remaining notes are on the crystal's structure and ground state.", "The magnetic order is undecided, since the lowest states are too close to rank with confidence.", "The gap depends on the order: in r²SCAN+U and on the same k-points, another state, with opposed spins and no net moment, has a gap that is 0.28 eV wider."]}, "run_times": {"this_property": ["r²SCAN+U single point, 2 runs (20 atoms, 50 k-points, spin-polarised): 9 to 16 s each on 4 vCPUs (AMD EPYC).", "r²SCAN+U single point, 16 runs (spin-polarised): from 8 s (20 atoms, 48 k-points) to 21 s (40 atoms, 24 k-points) on 16 vCPUs (AMD EPYC), summing to 3.8 min.", "UppASD, classical Heisenberg Monte Carlo temperature scan with the model's ground state (1 spin and 15 couplings per cell, supercells of some thousands of spins): 26 s on 16 vCPUs (AMD EPYC).", "Together these used 70 vCPU-minutes."]}}